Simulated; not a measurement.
{"property": "core-level binding energies and their shifts (XPS)", "surface": "Ru(0001), with a full layer of H in fcc hollows", "species": "AlMeCl2 (dichloro(methyl)aluminium), adsorbed whole. Its Al is bonded to 1 Ru of the surface.", "structure_from": "r²SCAN+rVV10 in our DFT code relaxed it, after a search with a learned potential. It's the lowest structure found in which the adsorbate stays whole, and its reactions, which may lead lower, weren't searched for. In that functional it lies at -0.62 eV from the clean slab and the free adsorbate.", "series": ["Core levels after adsorption of the methylaluminium chlorides on Ru(0001), with a full layer of H in fcc hollows, changing the number of Cl", "Core levels after adsorption of compounds of Al on Ru(0001), with a full layer of H in fcc hollows, changing the ligands", "Core levels after adsorption of AlMeCl2 on Ru(0001), changing how the surface is ended"], "slab": "The slab was cut from the bulk crystal, with 4 atomic layers. The lowest 2 are held at the bulk's places. Here its cell has 64 Ru, 19 H, Al, C and 2 Cl in all, on 1.01 nm², which makes 0.99 of the added species per nm².", "definition": "A binding energy is the energy that takes one electron out of that atom's core shell, with the other electrons relaxed and the nuclei held, as in the main line of an X-ray photoelectron spectrum (XPS). It counts from the Fermi level. For a shift from a gas, the clean face's work function is added. A shift is this line less the other, so that a positive one is a higher binding energy. Its initial-state part is the change in the depth of the shell's Kohn–Sham level without a hole, and its final-state part is the rest, which is negative where the hole is better screened. Satellites, multiplets and vibrations are left out.", "method": "Plane-wave PAW DFT in VASP 6.6.1, in r²SCAN, RPBE and PBEsol, all on that one structure, with a cutoff of 450 eV, real-space projectors, Gaussian smearing of 0.15 eV, a shifted 3×3 mesh, and the Coulomb kernel cut off across the vacuum. The PAW files are Ru, H, Al_GW, C and Cl_GW. Each energy is the difference of two self-consistent total energies, with and without the hole (ΔSCF). The hole is spherical and has no spin, and the rest of the core is frozen. The runs have no spin. The electron goes to the Fermi level. Our own classical correction, for a charge and its mirror image with the calculated dipole, takes out the repulsion of the hole's periodic images. Charges are Bader's, from critic2, and count the hole's own. They're only a rough guide to a shift, since a hole makes its atom's basin swell, and the border between two atoms of one element moves easily. So a species' gain of Bader electrons overstates what the hole draws from the slab, most of all where its atom is bonded to the surface. A bond here is a distance within about 0.4 Å of the sum of two covalent radii.", "scale": "The calculation gives only differences, so each functional is made to match one measured line of each element, which no shift depends on: Al 2p3/2 at 72.7 eV from the Fermi level in aluminium (as given by Preobrajenski et al., 2021); Cl 2p3/2 at 207.39 eV in HCl gas (as given by Beach, 1985); C 1s at 290.84 eV in CH4 gas (as given by Wang and Chong, 2025); Ru 3d5/2 at 280 eV from the Fermi level in ruthenium (as given by the X-Ray Data Booklet).", "known_errors": "Our lab check was on faces of metals, clean and with atoms or small molecules. r²SCAN missed 19 measured shifts of the substrate's own top atoms by 0.07 eV on average, or 20% of their mean size (RPBE by 0.06 eV and PBEsol by 0.06 eV), and by 0.1 at most, and had the right sign in 15 of the 15 of 0.2 eV or more. It missed 34 binding energies by 0.20 eV on average, or 0.05% (RPBE by 0.26 eV and PBEsol by 0.27 eV), and by 0.7 at most. In a change of those from one species or surface to another it missed by 0.29 eV, or 23% of the changes' mean size. That met our own marks. It had no case like this one, with such a species on this sort of substrate, so these values' errors may be larger. The scale of Al is set in a metallic crystal, and carries over to other materials less well. On such scales r²SCAN's binding energies of gases were off from measurements by -0.1 to +0.1 eV for Sn, -1.2 to -0.3 eV for Ti, -1.1 to -0.3 eV for Cr, +0.3 to +0.4 eV for Fe and +0.2 to +0.9 eV for Co (at most 0.3%), and no other element was tested. A distance between such a line and another element's has that error too, and shifts between like compounds should be surer. On the molecules by which we chose the PAW files, r²SCAN's shifts differed on average from those of all-electron PySCF, whose whole core relaxes, by 0.15 eV for Al (6%; 6 molecules; 0.09 eV in the final-state part alone), 0.09 eV for Cl (3%; 7 molecules; 0.03 eV in the final-state part alone), 0.05 eV for C (1%; 10 molecules; 0.03 eV in the final-state part alone) and 0.34 eV for Ru (5%; 3 molecules; 0.07 eV in the final-state part alone). In tests on Al, Cu or Ru, a line moved by 0.02 eV on average and 0.07 at most with the holes twice as far apart, at the same coverage (6 holes, in PBEsol); by 0.01 eV on average and 0.02 at most with a finer k-mesh (6 holes, in PBEsol); by 0.04 eV on average and 0.14 at most with a cutoff of 600 eV and exact projectors (6 holes, in r²SCAN). At the top of a tall species the holes' distance moved one by 0.11 eV. No thicker slab of a metal was tested. No shift of a surface species from a free molecule was checked against measurements, and such a one also has the error of the face's vacuum level. The lines are for this coverage, and include the field of the species in the other cells. In three PBEsol tests outside metals, a quarter of the coverage moved a line by 0.14 to 0.37 eV, or 14 to 27% of the species' change to the vacuum level. A line also depends on its structure: bonds 0.02 Å shorter moved one molecule's Hf 4f by 0.22 eV.", "substrate": {"about": "Its own lines are of a hole in a supercell of 96 atoms of the bulk crystal, at the slab's calculated lattice. The scales' crystals have lattices of their own, so even a pure metal's line can differ a little from the one that sets its scale.", "binding_energy_eV": {"Ru 3d5/2": {"r²SCAN": 279.99, "RPBE": 280.0, "PBEsol": 279.99}}, "clean_face's_work_function_eV": {"r²SCAN": 5.0, "RPBE": 4.84, "PBEsol": 5.03}, "work_function_with_the_species_in_r²SCAN_eV": 5.8}, "lines": [{"line": "Al 2p3/2", "atom": "Al1", "which_is": "Al in AlMeCl2, bonded to C and 2 Cl, and to Ru of the surface", "atoms_like_it_with_itself": 1, "bond_lengths_ang": {"C": [1.94], "Cl": [2.14, 2.14], "surface Ru": [3.0]}, "height_over_the_clean_face's_outermost_heavy_atom_ang": 3.1, "binding_energy_eV": {"r²SCAN": 73.23, "RPBE": 73.2, "PBEsol": 73.1}, "shifts": [{"from": "free AlMeCl2's Al bonded to C and 2 Cl", "eV": {"r²SCAN": -3.31, "RPBE": -3.32, "PBEsol": -3.25}, "initial-state_part_in_r²SCAN_eV": -0.85, "final-state_part_in_r²SCAN_eV": -2.46}], "in_r²SCAN": {"bader_charge_without_and_with_the_hole_e": [2.27, 2.03], "species'_gain_of_bader_electrons_with_the_hole": 0.78, "correction_for_the_hole's_images_already_included_eV": -0.06}}, {"line": "Cl 2p3/2", "atom": "Cl2", "which_is": "Cl in AlMeCl2, bonded to Al", "atoms_like_it_with_itself": 2, "bond_lengths_ang": {"Al": [2.14]}, "height_over_the_clean_face's_outermost_heavy_atom_ang": 3.5, "binding_energy_eV": {"r²SCAN": 198.01, "RPBE": 198.05, "PBEsol": 198.02}, "shifts": [{"from": "free AlMeCl2's Cl bonded to Al", "eV": {"r²SCAN": -2.89, "RPBE": -2.93, "PBEsol": -2.86}, "initial-state_part_in_r²SCAN_eV": -0.9, "final-state_part_in_r²SCAN_eV": -1.99}], "in_r²SCAN": {"bader_charge_without_and_with_the_hole_e": [-0.81, -0.03], "species'_gain_of_bader_electrons_with_the_hole": 0.31, "range_of_the_like_atoms'_initial-state_shifts_from_this_one_eV": [0.0, 0.05], "correction_for_the_hole's_images_already_included_eV": -0.15}}, {"line": "C 1s", "atom": "C3", "which_is": "C in AlMeCl2, bonded to 3 H and Al", "atoms_like_it_with_itself": 1, "bond_lengths_ang": {"H": [1.09, 1.09, 1.1], "Al": [1.94]}, "height_over_the_clean_face's_outermost_heavy_atom_ang": 3.6, "binding_energy_eV": {"r²SCAN": 282.56, "RPBE": 282.67, "PBEsol": 282.65}, "shifts": [{"from": "free AlMeCl2's C bonded to 3 H and Al", "eV": {"r²SCAN": -2.81, "RPBE": -2.84, "PBEsol": -2.79}, "initial-state_part_in_r²SCAN_eV": -0.93, "final-state_part_in_r²SCAN_eV": -1.88}], "in_r²SCAN": {"bader_charge_without_and_with_the_hole_e": [-0.72, -1.38], "species'_gain_of_bader_electrons_with_the_hole": 0.29, "correction_for_the_hole's_images_already_included_eV": -0.18}}, {"line": "Ru 3d5/2", "atom": "Ru4", "which_is": "surface Ru bonded to 3 H and 9 Ru, and to Al of the species", "atoms_like_it_with_itself": 1, "bond_lengths_ang": {"H": [1.76, 1.79, 1.79], "Ru": "2.67 to 2.71", "species Al": [3.0]}, "height_over_the_clean_face's_outermost_heavy_atom_ang": 0.1, "binding_energy_eV": {"r²SCAN": 279.76, "RPBE": 279.77, "PBEsol": 279.73}, "shifts": [{"from": "the substrate's own line", "eV": {"r²SCAN": -0.24, "RPBE": -0.22, "PBEsol": -0.26}, "initial-state_part_in_r²SCAN_eV": -0.25, "final-state_part_in_r²SCAN_eV": 0.01}], "in_r²SCAN": {"bader_charge_without_and_with_the_hole_e": [0.0, -0.29], "correction_for_the_hole's_images_already_included_eV": 0.0}}], "agreement_of_the_functionals": {"shifts_whose_sign_they_agree_on": 4, "shifts_whose_sign_they_disagree_on": 0, "their_mean_span": "0.06 eV, or 2% of the shifts' mean size"}, "clean_face's_top_atoms'_binding_energies_in_r²SCAN_eV": ["Ru bonded to 3 H and 9 Ru, 0.0 Å deep: 279.77", "Ru bonded to 12 Ru, 2.1 Å deep: 280.10"], "structure": {"about": "In Å, with z along the outward normal. The atoms with lines are numbered, and the rest of the species and the slab's nearest atoms follow.", "cell_ang": [[10.788, 0.0, 0.0], [-5.394, 9.343, 0.0], [0.0, 0.0, 22.0]], "atoms": ["Al1 0.00 0.00 0.00", "Cl2 -0.64 -1.99 0.45", "C3 -1.19 1.42 0.59", "Ru4 -0.18 0.12 -2.99", "H -2.22 1.24 0.27", "H -0.88 2.41 0.25", "H -1.17 1.43 1.69", "Cl 2.09 0.27 0.40", "H 1.05 -0.67 -2.00", "H -0.16 1.63 -2.02", "H -1.50 -0.57 -2.01", "H -2.90 1.69 -2.04", "Ru 1.16 0.90 -5.16", "Ru -0.19 -1.43 -5.16", "Ru -1.53 0.90 -5.17", "Ru 2.52 0.12 -3.06", "Ru 1.17 2.47 -3.06", "Ru -2.89 0.12 -3.06", "Ru -1.54 -2.22 -3.06", "Ru -1.53 2.47 -3.07", "Ru 1.17 -2.23 -3.07", "H -0.16 -3.04 -2.05", "H -1.53 4.02 -2.02", "H 2.53 1.73 -2.04", "H 3.89 -0.67 -2.02", "H 1.16 4.01 -2.01", "H -2.89 -3.00 -2.02", "H -4.22 -0.66 -2.01"]}, "run_times": ["the ground state of a slab in VASP, in PBEsol and then RPBE and then r²SCAN (87 atoms): 1,560 s on 16 vCPUs (AMD EPYC).", "a core hole of a slab in VASP, in PBEsol and then RPBE and then r²SCAN, 4 runs (87 atoms): 1,165 to 1,592 s each on 16 vCPUs (AMD EPYC, Intel Xeon)."]}